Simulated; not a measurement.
{"formula": "CaCu3S3", "space_group": "R-3", "property": "optical response and colour of a metal", "method": {"name": "r²SCAN", "program": "dft", "known_error": "In our tests on 21 metals, its reflectance near 633 nm missed the measured one by 4 percentage points in the median, but by 19 to 28 in copper, TiN and AuAl₂, and in an earlier test by 38 in VN."}, "notes": ["The spectrum is that of independent particles, without local fields or spin–orbit coupling. The free electrons' damping isn't calculated, but taken as 0.1 eV. The transitions between bands are smeared by 0.1 eV, and their lifetimes, which would smooth peaks and dips, are left out.", "A reflectance is a flat surface's at normal incidence, and the colour is that of its mirror reflection in daylight. They and ε are means over polarisations. The film is free-standing and has that mean ε, and the sunlight is AM1.5G. The sphere is far smaller than the wavelength, and a value for a range is a mean over photon energy.", "r²SCAN puts the filled d bands of Cu too high, so any transitions from them begin too low, in a true metal by some tenths of an eV.", "The lowest plasmon is taken as the first energy at which ε₁ rises through zero with an ε₂ under 2, or under 5 if that zero is sharp. The strongest peak of energy loss can lie far higher."], "values": {"unscreened_plasma_energy_of_free_electrons_eV": 2.39, "least_unscreened_plasma_energy_over_polarisations_eV": 1.51, "polarisation_of_plasmon_and_onset": "across c", "lowest_plasmon_eV": 1.49, "interband_onset_eV": null, "width_of_clear_window_above_plasmon_eV": 0.46, "reflectance_percent": {"450 nm": 19, "550 nm": 14, "633 nm": 14, "650 nm": 13}, "permittivity_at_633_nm": {"ε1": 4.7, "ε2": 0.98}, "interband_ε2": {"0.5 eV": 20, "0.75 eV": 6.5, "1 eV": 2.5, "1.25 eV": 0.34, "1.5 eV": 0.15, "2 eV": 1.1, "3 eV": 0.47, "5 eV": 5.2}, "colour_CIELAB": {"L*": 45, "a*": 2, "b*": -9, "C*": 9}, "sunlight_absorbed_by_an_opaque_piece_percent": 68, "daylight_through_a_10_nm_film_percent": 86, "width_of_hyperbolic_range_eV": 0.41, "absorption_of_a_small_sphere_in_water_um2_per_um3": {"400 to 700 nm": 2.7, "700 to 1350 nm": 17}, "mean_interband_ε2_from_800_to_2500_nm": 4.3}, "structure": {"cell": {"a": 6.604, "c": 19.872}, "sites": [["Ca", "6c", 0, 0, 0.1665], ["Cu", "18f", 0.0005, 0.3347, 0.2893], ["S", "18f", 0.0005, 0.3325, 0.7444]], "relaxed_in": "r²SCAN", "starting_structure": "a calculated one from the Alexandria database"}, "ground_state": {"method": "r²SCAN", "program": "dft", "energy_above_hull_meV_per_atom": 33, "magnetic_order": "none"}, "notes_on_the_results": {"notes": ["The free electrons' plasma energy is 2.39 eV (2.7 across c and 1.5 along c). The plasmon is given for light polarised across c, where the crystal conducts best. With the transitions between bands, the lowest plasmon lies at 1.49 eV, where that polarisation's ε₁ rises through zero and ε₂, with the free electrons' part, is 0.38. By axis, the lowest plasmons are: 1.49 eV across c and 0.93 eV along c.", "Up to 8 eV, the mean ε₂ of the transitions between bands has local peaks of 1.1 at 2.1 eV, 1.0 at 2.7 eV, 7.3 at 4.5 eV and 6.5 at 5.6 eV. For light polarised across c, the ε₂ of the transitions between bands is already over 1 at 0.3 eV, the lowest energy that is looked at, so no onset is given. But it falls under 1 higher up. Counting only energies below 5 eV, it stays there longest from 1.16 eV, and that stretch ends at 1.95 eV. It stays under 1 from the plasmon up to 1.95 eV, which is a clear window of 0.46 eV.", "At 633 nm, depending on the polarisation, it reflects 11% across c and 19% along c, a contrast of 8 points.", "Between 0.5 and 5 eV, a small sphere of it in water absorbs with its most prominent peak at 1.26 eV, where its cross-section for each volume is 121 μm² per μm³ and ε is −3.4 + 0.72i for the polarisation that absorbs most. The sphere's plasmon needs ε₁ near −3.5 and a small ε₂.", "From 1.04 eV to 1.45 eV the crystal is hyperbolic: ε₁ is negative for one polarisation and positive for another, and in both larger in size than ε₂. The loss matters least at 1.24 eV, where ε is −3.8 + 0.79i across c and 3.0 + 0.37i along c. Its lower end is set by the positive ε₁, and just beyond it ε is 1.1 + 1.2i along c. Its upper end is set by the negative ε₁, and just beyond it ε is −0.33 + 0.40i across c."]}, "run_times": {"this_property": ["r²SCAN single point with independent-particle optics (14 atoms, 245 k-points, 170 bands, k·p interpolation between the k-points): 47 s on 16 vCPUs (AMD EPYC)."]}}